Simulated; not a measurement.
{"formula": "Mn2OF3", "space_group": "C2/m", "property": "orbital make-up of the electronic states", "method": {"name": "r²SCAN+U (U = 1.7 eV on Mn), with Löwdin's projections of the states", "program": "our DFT code", "known_error": "In our tests on eleven compounds of Cr to Ni, VASP's U, which acts on other orbitals than our DFT code's, gave the d states 1 to 9 points more of the valence edge, in one made the lowest empty state another band's, and moved the d states' centre up by up to 0.4 eV and the anion's p down by up to 0.6 in the five where those were compared, while another choice of orbitals often changes a share by 10 to 60% of itself."}, "notes": ["Our DFT code projects the states on free atoms' orbitals, made orthogonal by Löwdin's method, and our own script averages over energy, so counts and shares are approximate.", "A shell's centre is the mean energy of the middle 80% of its filled states, over all its element's atoms, and its marks are the means around their 10% and 90% points. Its count includes its share of the bonds, so a formally empty shell has one too.", "What a shell has below the lowest energy that is counted, as in the 2s bands of N, O and F, is left out, so its count can be short.", "Energies are from the Fermi level, and states are counted down to −12 eV. A shell may have gaps between its marks, so its centre is a mean and needn't be a level. Weight in a distant band can pull a mark far out, and the centre too.", "The U lowers the filled states of the shell that it acts on and raises the empty ones, so these figures depend on its size.", "Densities of states are of both spins, and are converged to about 5%, except beside narrow peaks and in dips. Those at the Fermi level are averaged over about 0.1 eV, so beside a steep edge they take in its tail.", "The rest of the states lies in shells that aren't named, such as most elements' outer s, or in no orbital, as between the atoms. Most metals' empty p shells aren't projected on, so their neighbours' counts and shares take in part of that weight.", "The remaining notes are on the crystal's structure and ground state.", "r²SCAN+U can choose the wrong magnetic order, or give one to a crystal that really has none."], "caution": "The crystal's structure or ground state is in some doubt; see the notes after the results.", "structure": {"cell": {"a": 9.223, "b": 6.745, "c": 9.344, "beta": 94.65}, "sites": [["Mn", "2a", 0, 0, 0], ["Mn", "2d", 0, 0.5, 0.5], ["Mn", "4i", 0.1469, 0, 0.617], ["Mn", "4i", 0.2443, 0, 0.2645], ["Mn", "4i", 0.3884, 0, 0.8938], ["O", "4g", 0, 0.3139, 0], ["O", "4i", 0.2939, 0, 0.4742], ["F", "4h", 0, 0.1956, 0.5], ["F", "4i", 0.0147, 0, 0.2362], ["F", "4i", 0.2236, 0, 0.0438], ["F", "4i", 0.474, 0, 0.2806], ["F", "8j", 0.2323, 0.3122, 0.2308]], "relaxed_in": "r²SCAN+U (U = 1.7 eV on Mn)", "starting_structure": "a calculated one from the Materials Project"}, "values": {"filled_shells": {"Mn 3d": {"electrons_per_atom": 5.0, "centre_eV": -3.43, "lower_mark_eV": -6.5, "upper_mark_eV": -1.2}, "O 2p": {"electrons_per_atom": 5.1, "centre_eV": -3.57, "lower_mark_eV": -6.0, "upper_mark_eV": -1.4}, "F 2p": {"electrons_per_atom": 5.7, "centre_eV": -5.55, "lower_mark_eV": -7.1, "upper_mark_eV": -3.5}}, "states_at_the_fermi_level_per_eV_per_atom": 0.13, "mean_states_per_eV_per_atom_in_ranges_from_the_fermi_level": {"−1.5 to 0 eV": 0.29, "−0.3 to 0 eV": 0.15, "0 to 0.3 eV": 0.14, "0 to 1.5 eV": 0.11}, "shares_at_the_fermi_level_percent": {"Mn 3d": 53, "O 2p": 28, "F 2p": 15, "the rest": 5}, "states_at_the_fermi_level_per_eV_per_atom_of_its_element": {"Mn 3d": 0.2, "O 2p": 0.21, "F 2p": 0.037}}, "ground_state": {"method": "r²SCAN+U", "program": "our DFT code", "energy_above_hull_meV_per_atom": 47, "magnetic_order": "ferrimagnetic", "kind_of_order_is_decided_in_this_method": false}, "notes_on_the_results": {"notes": ["Within 1.5 eV of the Fermi level the density of states, per eV and atom and averaged over about 0.1 eV, is highest (0.67) at −1.35 eV. It stays above half of that from −1.98 to −1.18 eV, which reaches beyond those 1.5 eV. Unaveraged, it is under 0.002, as in a gap or a very light band, from about +0.23 to +0.77 eV.", "The remaining notes are on the crystal's structure and ground state.", "Another structure of this formula, one from the Materials Project in space group Imma, lies 16 meV per atom below the crystal.", "The magnetic order is undecided, since the lowest states are too close to rank with confidence.", "In its magnetic order, a distortion shifts atoms by up to 0.02 Å, which is averaged out in the structure that is given.", "The electrons with a U may settle in several states, and this is the lowest that a search found in this cell.", "The ground state's Fermi level lies about 0.2 eV below a gap of about 0.6 eV, with 1 hole between them for every 24 atoms.", "The crystal comes out as a metal with its U, which suits insulators: a U favours moments, and an order of charges or orbitals that would open a gap can be missed."]}, "run_times": {"this_property": ["Our DFT code, r²SCAN+U single point with density of states (24 atoms, 196 k-points, 1,008-point k-mesh for the density of states, spin-polarised): 10 min on 16 vCPUs (Intel Xeon)."]}}